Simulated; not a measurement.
{"formula": "SrCrN2", "space_group": "P2_1/c", "property": "magnetic ordering temperature, exchange couplings and magnons", "method": {"name": "r²SCAN linear response, with a classical Monte Carlo", "program": "The DFT code and UppASD 6.0.2", "known_error": "On insulators it came within a fifth of the measured ordering temperature for 10 of 16 in our first test, but within a quarter for only 3 of 11 in a second, where it gave 0.5 to 5 times the measured one."}, "notes": ["The spins are turned slightly, with all the electrons free to relax, and the energy is mapped on E = −Σ J e·e over pairs of unit vectors, so a positive J favours parallel spins.", "The response is on a k-mesh of 126 points, with 172 empty bands and a smearing of 0.05 eV.", "The Curie–Weiss temperature is much rougher than an ordering temperature, and can have the wrong sign where couplings compete.", "A coupling's neighbours are the number of such pairs that an atom of its first site has, on average.", "With the same couplings, quantum spins S would have mean-field and Curie–Weiss temperatures (S + 1)/S times as large as these classical ones.", "For Cr, Mn, Fe and Ni, r²SCAN's couplings are about 1.1 to 1.7 times too strong (judging by Alaei et al., arXiv:2504.15764). Classical spins order too low, which partly hides that in the temperature.", "An element's sites are numbered as they come in the structure.", "The remaining notes are on the crystal's structure and ground state.", "r²SCAN can choose the wrong magnetic order, or give one to a crystal that really has none."], "caution": "Some of these results are doubtful; see the notes after them.", "values": {"neel_temperature_K": 380, "mean_field_temperature_K": 1070, "curie_weiss_temperature_K": -40, "model_keeps_the_order": true, "magnon_bandwidth_meV": 615, "fastest_magnon_speed_km_per_s": 94, "slowest_magnon_speed_km_per_s": 13, "mean_spins_with_what_they_induce_μB": {"Cr": 1.26}, "chief_couplings": [{"pair": "Cr–Cr", "distance_Å": 2.45, "neighbours": 1, "spins": "opposed", "J_meV": -144.5}, {"pair": "Cr–Cr", "distance_Å": 3.31, "neighbours": 2, "spins": "parallel", "J_meV": 70.3}, {"pair": "Cr–Cr", "distance_Å": 4.61, "neighbours": 2, "spins": "opposed", "J_meV": 3.9}, {"pair": "Cr–Cr", "distance_Å": 5.71, "neighbours": 2, "spins": "parallel", "J_meV": -1.8}, {"pair": "Cr–Cr", "distance_Å": 5.76, "neighbours": 1, "spins": "opposed", "J_meV": -1.9}, {"pair": "Cr–Cr", "distance_Å": 5.76, "neighbours": 2, "spins": "opposed", "J_meV": -0.3}]}, "structure": {"cell": {"a": 6.003, "b": 7.542, "c": 5.708, "beta": 113.14}, "sites": [["Sr", "4e", 0.1633, 0.0817, 0.3193], ["Cr", "4e", 0.3937, 0.6388, 0.4145], ["N", "4e", 0.2938, 0.7043, 0.088], ["N", "4e", 0.2727, 0.0862, 0.9246]], "relaxed_in": "r²SCAN", "starting_structure": "a calculated one from the Materials Project"}, "ground_state": {"method": "r²SCAN", "program": "dft", "energy_above_hull_meV_per_atom": 82, "magnetic_order": "antiferromagnetic"}, "notes_on_the_results": {"notes": ["In this calculation it is an insulator, with a gap of 0.21 eV. That is judged on a k-mesh, between whose points so narrow a gap may close. The moment on N1 (0.11 μB) counts as induced, and not as a spin.", "All of one atom's couplings add up to: Cr +277 meV. In such a sum each counts as positive where it favours this order. The model fades them out between 7 and 14 Å, and each sum is of the faded ones, though the chief couplings are given whole. In the model, parallel spins lie 143 meV per spin above this order, with the structure held.", "In the model this order is stable against every small turn, so no spiral, canting or other order lies lower.", "In one direction its order has next to no stiffness, since its layers or chains are hardly coupled or since couplings cancel, and a lone layer or chain of such spins never quite orders. So the Monte Carlo's figure is only an estimate: the temperature at which the order spreads across the finite sample that was simulated, or across one of its layers. Whether and where the real crystal orders would depend on its anisotropy and on quantum fluctuations, which are left out.", "The magnons are from linear spin-wave theory without anisotropy. The highest magnons lie above this calculation's gap of about 0.21 eV, though the theory assumes that they lie far below the electrons' own excitations. So their bandwidth may be far too high.", "The remaining notes are on the crystal's structure and ground state.", "Calculated moments can open a gap as narrow as this crystal's in one that is really a metal, as r²SCAN's do in TaSe₂, though a real gap may also be wider."]}, "run_times": {"this_property": ["r²SCAN single point (16 atoms, 60 k-points, spin-polarised, light settings): 23 s on 4 vCPUs (AMD EPYC).", "r²SCAN single point with exchange couplings (16 atoms, 126 k-points, spin-polarised): 8.8 min on 16 vCPUs (AMD EPYC).", "UppASD, classical Heisenberg Monte Carlo temperature scan with the model's ground state and spin waves (4 spins and 398 couplings per cell, supercells of some thousands of spins): 41 s on 16 vCPUs (AMD EPYC).", "Together these used 2.6 vCPU-hours."]}}